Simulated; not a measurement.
{"formula": "Na4NpSe5", "space_group": "I4/m", "property": "electric field gradients and quadrupole couplings", "method": {"name": "r²SCAN+rVV10", "program": "dft", "known_error": "In our tests on 74 crystals, none a known magnet or with a U, 83 quadrupole couplings lay typically 10% from the measured ones, but small ones can be far off, and in four salts with nearly degenerate d orbitals Fe's Mössbauer splittings were mostly 1.6 to 3 times too large."}, "notes": ["The gradients are for atoms at rest. Vzz is the tensor's principal value of largest size. A coupling is the size of eQVzz/h, for the isotope's tabulated quadrupole moment Q (Stone, IAEA, INDC(NDS)-0833, 2021). A site's number counts its element's sites in the structure's order.", "Spin–orbit coupling is left out, which can move the gradients at and beside Np. In our tests it moved some heavy elements' by next to nothing, and Bi's in Bi₂Se₃ by over half.", "The gradients are those of the magnetic state, whose order, uneven filling of the orbitals or slight distortion can give a site a gradient or an asymmetry that the structure's symmetry forbids. Where it makes a site's atoms differ, the largest is given. An NQR line leaves out the hyperfine field of that order, which would split it.", "The remaining notes are on the crystal's structure and ground state.", "A partly filled 5f shell has several states in r²SCAN, and a calculation can end in one that is up to 0.1 eV per atom above the lowest, with another gap and another ranking of the magnetic orders.", "The ground state's moments on neptunium are the spins alone, without the orbital moments that spin–orbit coupling brings. The real moments on neptunium, and their order, may be quite different, or they may vanish.", "r²SCAN puts the filled 5f levels of neptunium too high and the empty ones too low, so the real gap may be much wider than r²SCAN's.", "The ground state's band edges weren't searched for again with spin–orbit coupling, so its gap with that may be too wide. The ground state's two gaps alone don't show whether spin–orbit coupling has inverted the bands.", "r²SCAN+rVV10 can choose the wrong magnetic order, or give one to a crystal that really has none."], "caution": "Some of these results are doubtful; see the notes after them.", "values": {"sites": {"Na": {"Vzz_1e21_V_per_m2": 0.61, "asymmetry": 0.05, "Vzz_axis": "at right angles to c (towards a neighbouring Se)", "isotope": "23Na", "quadrupole_coupling_size_MHz": 1.54, "highest_NQR_line_MHz": 0.769}, "Np": {"Vzz_1e21_V_per_m2": null}, "Se1": {"Vzz_1e21_V_per_m2": 10.4, "asymmetry": 0.0}, "Se2": {"Vzz_1e21_V_per_m2": 7.88, "asymmetry": 0.83}}}, "structure": {"cell": {"a": 9.266, "c": 5.742}, "sites": [["Na", "8h", 0.1983, 0.402, 0], ["Np", "2a", 0, 0, 0], ["Se", "2b", 0, 0, 0.5], ["Se", "8h", 0.0874, 0.7266, 0]], "relaxed_in": "r²SCAN+rVV10", "starting_structure": "a calculated one, made by putting other elements into a structure from the Materials Project or the Crystallography Open Database and relaxing it with the learned potential PET-OMat"}, "ground_state": {"method": "r²SCAN+rVV10", "program": "dft", "energy_above_hull_meV_per_atom": 100, "magnetic_order": "antiferromagnetic"}, "notes_on_the_results": {"notes": ["In 10²¹ V/m², Vzz comes out as +26.2 (asymmetry 0.02) at Np. That isn't given as a value, since the f shell may be partly filled, and this calculation can't be relied on for which of its orbitals are filled.", "Among the atoms of Na, Vzz lies along 2 different directions.", "Where the asymmetry is near 1, Vzz's sign and axis say little."]}, "run_times": {"this_property": ["r²SCAN+rVV10 single point with electric field gradients (20 atoms, 96 k-points, spin-polarised): 2.3 min on 16 vCPUs (Intel Xeon)."]}}